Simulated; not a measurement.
{"formula": "Cd5TeSe4", "space_group": "P3m1", "property": "second-order optical susceptibility", "method": {"name": "r²SCAN perturbation theory to third order, for the electrons at low frequency with the ions held, on the structure from r²SCAN+rVV10", "program": "The DFT code, with our own scripts for the figures over directions", "known_error": "The error of these figures isn't known, since our tests against measurement counted no such run."}, "notes": ["The response has local fields but no excitons, and keeps r²SCAN's own gap, which is about 0.5 eV on its k-mesh, though a mesh can miss the band edges.", "If spin–orbit coupling, which this response leaves out, makes the real gap narrower than r²SCAN's is without it, the electrons' response is probably larger, and if it closes or inverts the gap these values don't hold.", "The remaining notes are on the crystal's structure and ground state.", "The ground state's band edges weren't searched for again with spin–orbit coupling, so its gap with that may be too wide. The ground state's two gaps alone don't show whether spin–orbit coupling has inverted the bands.", "With spin–orbit coupling a gap in r²SCAN+rVV10 is usually too narrow, unless the bands are inverted, so it needn't be nearer the real one than the gap without."], "caution": "Some of these results are doubtful; see the notes after them.", "structure": {"cell": {"a": 4.374, "c": 35.711}, "sites": [["Cd", "1a", 0, 0, 0], ["Cd", "1a", 0, 0, 0.1949], ["Cd", "1a", 0, 0, 0.3898], ["Cd", "1a", 0, 0, 0.5847], ["Cd", "1a", 0, 0, 0.7922], ["Cd", "1b", "1/3", "2/3", 0.0975], ["Cd", "1b", "1/3", "2/3", 0.2923], ["Cd", "1b", "1/3", "2/3", 0.4872], ["Cd", "1b", "1/3", "2/3", 0.6817], ["Cd", "1b", "1/3", "2/3", 0.8895], ["Te", "1a", 0, 0, 0.7133], ["Te", "1a", 0, 0, 0.921], ["Se", "1a", 0, 0, 0.1207], ["Se", "1a", 0, 0, 0.3155], ["Se", "1a", 0, 0, 0.5104], ["Se", "1b", "1/3", "2/3", 0.0233], ["Se", "1b", "1/3", "2/3", 0.2181], ["Se", "1b", "1/3", "2/3", 0.413], ["Se", "1b", "1/3", "2/3", 0.6078], ["Se", "1b", "1/3", "2/3", 0.8156]], "relaxed_in": "r²SCAN+rVV10", "starting_structure": "a calculated one from the Alexandria database"}, "values": {"powder_d_pm_per_V": null, "largest_d_with_pump_and_harmonic_polarised_alike_pm_per_V": null}, "ground_state": {"method": "r²SCAN+rVV10", "program": "dft", "energy_above_hull_meV_per_atom": 12, "magnetic_order": "none"}, "notes_on_the_results": {"notes": ["This run failed a check, so its figures are only in these notes, as calculated, and aren't given as values. In r²SCAN+rVV10 the least direct gap is only 0.43 eV, under our limit of 0.7 eV, below which a response of third order depends strongly on the gap, and may not be converged.", "d = χ⁽²⁾/2 in pm/V, with x along a and z along c: d₃₃ = −51.5, d₂₂ = −24.1, d₃₁ = +4.30, and symmetry gives the rest.", "Kurtz and Perry's root mean square over orientations, as for a powder, is 26.8 pm/V. With the pump and its harmonic polarised alike, d reaches 51.5 pm/V, along c.", "The electrons' refractive index at low frequency is 2.581 for light polarised across c and 2.590 along it. Miller's ratio, the powder's d over the cube of the mean susceptibility of 5.68, is 0.147 pm/V. The run bounds its own numerical error at 0.01 pm/V in an entry of d.", "The remaining notes are on the crystal's structure and ground state.", "In r²SCAN+rVV10, a gap as narrow as this crystal's is often half the real one, or less."]}, "run_times": {"this_property": ["r²SCAN DFPT Raman tensors and χ⁽²⁾ with their ground state (20 atoms, 36 k-points, 200-point k-mesh for the density and further k-points of its own for the field's response): 65 min on 16 vCPUs (Intel Xeon)."]}}